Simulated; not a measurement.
{"formula": "ZnSe", "space_group": "F-43m", "property": "a dopant's or impurity's charge states, levels and formation energy", "of": {"defect": "La on Zn's site"}, "series": ["Guests on Zn's site in ZnSe (F-43m)", "La on Zn's site in different crystals"], "results": {"r²SCAN": {"method": {"name": "r²SCAN supercell at one k-point, searched from several starting structures in PBEsol, corrected for its size, and set against HSE06's band edges, with the energies of the states that are stable or nearly so from a larger supercell of 128 atoms", "program": "VASP 6.6.1 for the supercells and the alignment of the band edges, and our DFT code for the host's permittivities, gap in HSE06 and competing phases, with our own scripts for the search, the relaxations and the size correction", "known_error": "As it's run here, 16 levels of single donors were 0.12 eV from measured ones on average, or 39% of their mean depth. It gave no value for 4 more, which may be the harder ones. The tests of the method as it's run here weren't blind: the calculation, and our rules for which values count, were refined after results on those cases had been seen, though nothing was fitted to them. With earlier builds and no larger supercell, a blind test missed our pass mark on 20 donors, whose depths were 0.15 eV from measured ones on average (75% of the mean depth). Formation energies were checked only for 8 interstitial 3d metals in Si, and were 0.43 eV (16%) from measured ones on average, and mostly too low.", "formation_energies": "They are VASP's, all raised by 0.03 eV, which is our DFT code's difference from it on single points at a charge of +1, each with its own elements. That is because VASP's PAW files here are lighter."}, "values": {"host_band_gap_in_HSE06_eV": 2.42, "stable_charges": [1, 0], "transition_levels": [{"charges": "+1/0", "rests_on": "a hydrogen-like model with r²SCAN's band mass", "above_valence_band_eV": 2.4, "below_conduction_band_eV": 0.02, "kind": "shallow donor"}], "formation_energy_with_fermi_level_at_valence_band_top_eV": {"+1": 0.48, "0": 2.88}, "formation_energy_with_fermi_level_in_mid_gap_eV": 1.69, "growth_for_these_energies": {"favours_the_defect": "most", "chemical_potentials_from_elements_at_0_K_eV": {"La": -3.31, "Zn": -0.01}, "in_equilibrium_with": ["solid LaZn₁₃ from the Materials Project", "solid La₂Se₃ (structure by analogy)"]}}, "bader_charges": {"method": "Bader's partition of r²SCAN's density in our DFT code, on VASP's structures and spins, in units of e. They are usually much smaller than formal charges.", "by_the_cell's_charge": {"+1": {"guest": 1.8, "atom_that_it_replaces": 0.84, "nearest_neighbours": [{"element": "Se", "count": 4, "mean_charge": -0.93, "in_the_perfect_crystal": -0.84}]}}}, "second_code": {"method": "Our DFT code repeated the stable states in r²SCAN as single points on VASP's structures and spins, with its own PAW files and its own energies of the elements. It then searched each for a lower electronic state, with the spin free and the atoms held. The structures, the band edges, any change in a larger supercell and any hydrogen-like estimate are taken from the first calculation, so those aren't checked.", "formation_energy_from_the_elements_in_mid_gap": {"VASP_eV": -1.63, "dft_eV": -1.6, "difference_as_percent": 1.7}, "search_by_charge": {"+1": "It found no state more than 0.05 eV lower."}}}, "HSE06": {"method": {"name": "HSE06 supercell at one k-point, with the atoms relaxed from where r²SCAN left them after a search in PBEsol, and corrected for its size, with r²SCAN's changes of energy in a larger supercell of 128 atoms", "program": "Our DFT code, after the semilocal runs in VASP 6.6.1, with our own scripts for the search, the relaxations and the size correction", "known_error": "As it's run here, 19 levels of single donors were 0.10 eV from measured ones on average, or 32% of their mean depth. It gave no value for 1 more, which may be the harder ones. The tests of the method as it's run here weren't blind: the calculation, and our rules for which values count, were refined after results on those cases had been seen, though nothing was fitted to them. With an earlier build of VASP, no larger supercell and the atoms held, a blind test missed our pass mark on 20 donors, whose depths were 0.13 eV from measured ones on average (59% of the mean depth)."}, "values": {"host_band_gap_eV": 2.42, "stable_charges": [1, 0], "transition_levels": [{"charges": "+1/0", "rests_on": "a hydrogen-like model with r²SCAN's band mass", "above_valence_band_eV": 2.4, "below_conduction_band_eV": 0.02, "kind": "shallow donor"}]}}, "DD-RSH-CAM": {"method": {"name": "DD-RSH-CAM supercell at one k-point, with the atoms relaxed from where r²SCAN left them after a search in PBEsol, and corrected for its size, with r²SCAN's changes of energy in a larger supercell of 128 atoms", "program": "Our DFT code, after the semilocal runs in VASP 6.6.1, with our own scripts for the search, the relaxations and the size correction", "known_error": "As it's run here, 20 levels of single donors were 0.15 eV from measured ones on average, or 50% of their mean depth, and mostly too deep. The tests of the method as it's run here weren't blind: the calculation, and our rules for which values count, were refined after results on those cases had been seen, though nothing was fitted to them. With an earlier build of VASP, no larger supercell and the atoms held, a blind test missed our pass mark on 17 donors, whose depths were 0.19 eV from measured ones on average (79% of the mean depth)."}, "values": {"host_band_gap_eV": 3.08, "stable_charges": [1, 0], "transition_levels": [{"charges": "+1/0", "rests_on": "a hydrogen-like model with r²SCAN's band mass", "above_valence_band_eV": 3.06, "below_conduction_band_eV": 0.02, "kind": "shallow donor"}]}}}, "agreement": "The functionals r²SCAN, HSE06 and DD-RSH-CAM agree that this defect can turn positive (a donor level), and that it is stable at a charge of +1 and 0. A level counts here however deep it is, and needn't dope the crystal. The one level that can be compared is (+1/0): r²SCAN, HSE06 and DD-RSH-CAM make it shallow by the same hydrogen-like model, and differ by under 1% of the gap. These results aren't independent: the hybrids start from r²SCAN's structures and spins, or from each other's, and try no other charge, and r²SCAN takes HSE06's band edges.", "formation_energy_from_the_elements_in_mid_gap": {"about": "The guest comes from its element at 0 K, and any atom that it replaces returns to its own, so no compound limits their chemical potentials. The Fermi level is in the middle of HSE06's gap, and each method has its own lowest charge there. The elements have r²SCAN's structures and magnetic orders in each method, but for weak moments and moves worth under 0.05 eV, and any change that r²SCAN found in a larger supercell is added in each. Unless it's noted otherwise, the r²SCAN and rev-vdW-DF2 values are VASP's, shifted by our DFT code's difference from it on single points in r²SCAN. The HSE06 value comes from the same code and supercells as its levels, with no dispersion forces. The rev-vdW-DF2 value comes from single points in VASP on r²SCAN's structures and spins, at each charge within 0.5 eV of the lowest in r²SCAN. HSE06's and rev-vdW-DF2's formation energies haven't been checked against measurements. HSE06's value rests on elemental La, and a hybrid is poorly suited to a metal with partly filled d bands.", "r²SCAN": {"program": "VASP, shifted towards our DFT code", "charge": 1, "energy_eV": -1.6}, "HSE06": {"program": "our DFT code", "charge": 1, "energy_eV": -1.43, "by_charge_with_fermi_level_at_valence_band_top_eV": {"+1": -2.64}}, "rev-vdW-DF2": {"program": "VASP, shifted towards our DFT code", "charge": 1, "energy_eV": -1.35}, "agreement": {"on_the_sign": "they agree", "spread_eV": 0.25, "spread_as_percent_of_the_mean_size": 17}}, "explaining_quantities": {"about": "These are for the first supercell, and the charges that came out stable, except those whose energy is only an estimate. Each functional relaxes from the last one's structure, and stops once it's predicted to gain under 8 meV more (16 in r²SCAN, after its first step), so distances may be a few hundredths of an Å off its own minimum, or still the last one's. One k-point can split bonds that should be equal, by as much as 6% for a soft centre in a narrow gap, and so a splitting of that size doesn't show a real distortion. A guest's move off its site may be false too. Orbitals are Kohn–Sham ones at the supercell's one k-point, which misses the band edges, and count from that functional's own valence-band top with no correction for the cell's charge, so they aren't transition levels. The nearest atoms needn't all be bonded.", "host_band_edges_on_r²SCAN's_structure_with_the_mean_potentials_aligned": {"r²SCAN": {"valence_band_top_eV": 0.0, "conduction_band_bottom_eV": 1.86}, "HSE06": {"valence_band_top_eV": -0.34, "conduction_band_bottom_eV": 2.08}}, "host_static_permittivity_in_r²SCAN_principal_values": [9.5, 9.5, 9.5], "r²SCAN": {"moments_and_shares": "within VASP's atomic spheres", "nearest_atoms_of_the_replaced_atom_Å": {"Se": [2.45, 2.45, 2.46, 2.46]}, "by_charge": {"+1": {"no_atom_moved_in_this_functional": true, "nearest_atoms_Å": {"Se": [2.78, 2.78, 2.8, 3.07], "Zn": [3.44, 3.44]}, "guest_off_its_site_Å": 0.98, "largest_move_of_a_host_atom_Å": 0.52, "the_cell's_moment_μB": 0, "highest_filled_orbital": {"eV": -0.11, "percent_on_the_guest": 3}, "lowest_empty_orbital": {"eV": 2.8, "percent_on_the_guest": 17}}}}, "HSE06": {"moments_and_shares": "Hirshfeld's and Voronoi's, in our DFT code", "nearest_atoms_of_the_replaced_atom_Å": {"Se": [2.45, 2.45, 2.46, 2.46]}, "by_charge": {"+1": {"nearest_atoms_Å": {"Se": [2.78, 2.78, 2.8, 3.05], "Zn": [3.47, 3.47]}, "guest_off_its_site_Å": 0.98, "largest_move_of_a_host_atom_Å": 0.51, "the_cell's_moment_μB": 0, "highest_filled_orbital": {"eV": -0.15, "percent_on_the_guest": 2}, "lowest_empty_orbital": {"eV": 3.43, "percent_on_the_guest": 7}}}}, "DD-RSH-CAM": {"moments_and_shares": "Hirshfeld's and Voronoi's, in our DFT code", "nearest_atoms_of_the_replaced_atom_Å": {"Se": [2.45, 2.45, 2.46, 2.46]}, "by_charge": {"+1": {"nearest_atoms_Å": {"Se": [2.77, 2.78, 2.78, 3.08], "Zn": [3.42, 3.42]}, "guest_off_its_site_Å": 1.07, "largest_move_of_a_host_atom_Å": 0.5, "the_cell's_moment_μB": 0, "highest_filled_orbital": {"eV": -0.14, "percent_on_the_guest": 2}, "lowest_empty_orbital": {"eV": 4.03, "percent_on_the_guest": 17}}}}}, "structure": {"host": {"relaxed_in": "r²SCAN", "relaxed_by": "our DFT code", "cell": {"a": 5.667}, "sites": [["Zn", "4a", 0, 0, 0], ["Se", "4c", 0.25, 0.25, 0.25]], "starting_structure": "a measured one from the Crystallography Open Database"}, "defect_in_r²SCAN": {"supercell_vectors_Å": [[-8.5, 0.0, 8.5], [0.0, 8.5, 8.5], [-8.5, 8.5, 0.0]], "the_16_nearest_atoms_from_the_guest_by_charge_Å": {"+1": [["Se", 2.3, -1.06, -1.16], ["Se", -1.16, -1.06, 2.29], ["Se", -1.11, 2.32, -1.11], ["Se", 1.73, 1.85, 1.73], ["Zn", 0.61, -2.33, -2.45], ["Zn", -2.45, -2.33, 0.62], ["Zn", -2.43, 0.71, -2.43], ["Se", -0.84, -3.54, -0.83], ["Se", -0.85, -0.76, -3.66], ["Se", -3.66, -0.76, -0.84], ["Zn", 3.48, -2.29, 0.59], ["Zn", 0.58, -2.29, 3.49], ["Zn", 3.47, 0.7, -2.37], ["Zn", -2.38, 0.7, 3.47], ["Zn", 0.59, 3.55, -2.36], ["Zn", -2.36, 3.55, 0.59]]}}}, "notes": {"on all the methods": ["Charges from +1 to −1 were calculated, in a supercell of 54 atoms whose images lie 12.0 Å apart. There, at one mean-value k-point, away from Γ, VASP relaxed 18 defect structures with PBEsol, and then, with r²SCAN, the best at each charge that the defect held. A relaxation stops, often at its first step in the second functional, once it is predicted to gain under 4 meV more in the first or 8 meV in the second (16 after its first step), and that gain is counted. One that runs out of steps may have up to 50 meV left. The size correction (after Kumagai and Oba) uses a static permittivity of 9.5. Of the structures in PBEsol, 4 began from random distortions, at a charge of +1. Where PBEsol left other forms near the best there, the lowest few were relaxed in r²SCAN too. Last, two in PBEsol began from the best structure of a nearby charge. That stage found no clearly lower state that is counted. Since the first supercell's size can decide between close structures, three more of them, at a charge of +1, were relaxed in r²SCAN in a larger one too. No clearly lower state came of that.", "Only the nearest neighbours are listed, so longer bonds may be left out.", "Every value leaves out spin–orbit coupling, which in r²SCAN narrows the host's gap by 0.12 eV (7%).", "The host was relaxed with its symmetry kept. On a coarser k-mesh that both codes took, VASP's gap with the supercell's PAW files differs from our DFT code's in HSE06 by −0.020 eV (−0.8%), and in DD-RSH-CAM by −0.033 eV (−1.1%).", "DD-RSH-CAM's share of exact exchange comes from the electronic permittivity in r²SCAN, and wasn't made self-consistent. Fitted to the screening in the random-phase approximation on r²SCAN's bands, its inverse range is 1.23 Å⁻¹.", "The search can still miss a lower structure. In 91 settled defects of a random sample, twelve further random starting structures at each charge that they held lowered the least energy at some Fermi level by over 0.1 eV in 11, in r²SCAN's first supercell. The median of those falls was 0.4 eV (17% of the gap), and the largest 1.9 eV. Counting unstable charges too, 27 of 424 states fell by over 0.1 eV. This record's values include no such further random structures.", "To scale any error here, 0.1 eV is 4.1% of this crystal's gap in HSE06. The tests and other runs of ours that the methods' notes cite mostly used earlier builds of the programs."], "on r²SCAN": ["Aligned by the mean electrostatic potential, HSE06's valence-band top lies 0.34 eV below r²SCAN's, and its conduction-band bottom 0.22 eV above r²SCAN's, whose gap is 1.86 eV with the supercell's settings. Unless it is said below, a deep level stays put while those edges move, so its depth changes by that edge's shift.", "With r²SCAN, VASP also relaxed the states that are stable or nearly so in a larger supercell, of 128 atoms whose images lie 16.0 Å apart, and corrected them likewise. That changed their energies by −0.01 eV at +1. The results include those changes, while the structures are the first cell's. Any other charge takes the change of the nearest one that was repeated. Counting from the valence-band top, the first cell alone gave (+1/0) shallow, about 0.021 eV from the conduction-band bottom by a hydrogen-like model.", "The level (+1/0) is shallow: no deeper state of its electron was found by a search that began in PBEsol, and a hydrogen-like model with a calculated band mass of 0.14 free-electron masses binds it by roughly 0.021 eV.", "At a charge of +1, it has 4 Se at 2.78 to 3.07 Å, where Zn had 4 Se at 2.45 Å, and lies 1.0 Å off the site.", "Where La has a partly filled d or f shell, its levels are less sure, since r²SCAN misplaces such a shell. At a charge of −1 the extra electrons spread widely from each of the search's usual starting structures that settled in PBEsol, whose conduction band lies too low. So four distorted starting structures were relaxed again at a k-point where that band lies 0.85 eV higher. The lowest structure that kept those electrons localised was relaxed in r²SCAN at the usual k-point, and kept them there too.", "With the Fermi level at the valence-band top, the formation energy is 6.19 eV at a charge of −1. By these runs that charge is never stable, and in a larger cell the defect may not keep it.", "The supercell's shape and volume were held, and the strain around this La reaches its images, so the formation energies may be too high or too low.", "HSE06 often makes so wide a gap too narrow, by a few tenths of an eV or, in the widest, by over 2 eV, so levels may lie further from one edge or both than is given, and one just inside the true gap may be missed. The edges' error also passes into the formation energies of charged states, and of those with a shallow or localised carrier.", "The chemical potentials rest on energies at 0 K in r²SCAN, by our DFT code, of the elements, the host and any competing phases, each relaxed within its symmetry and searched for lower magnetic states in small cells. Those phases were picked from lists of known and predicted crystals by earlier calculations and learned potentials' estimates, so one may have been missed. Unmeasured cells that seem to be only the host with a little of the guest weren't counted.", "The potentials depend on a compound of which our lists have no measured structure. If it isn't really so stable, the defect would usually cost less."], "on HSE06": ["Our DFT code then relaxed the perfect cell and three of the defect's structures in HSE06, on the same lattice. The perfect cell's atoms hardly moved. The valence-band top is the perfect cell's highest level, moved by HSE06's step from its k-point to the true top, and the gap of 2.4 eV is HSE06's by our DFT code.", "At each structure's end our DFT code searched for a lower electronic state, with the net spin free. The atoms were held in that search, so it can miss a state that is lower only once they have moved. For the states that count it found none more than 0.03 eV lower.", "With r²SCAN, VASP also relaxed the states that are stable or nearly so in a larger supercell, of 128 atoms whose images lie 16.0 Å apart, and corrected them likewise. That changed their energies by −0.01 eV at +1. HSE06 wasn't run in that cell, and its energies at those charges are given the same changes. Any other charge takes the change of the nearest one that was repeated.", "As the Fermi level rises through the gap, the defect's charge goes from +1 to 0. (+1/0) is shallow: no deeper state of its electron was found, and a hydrogen-like model with a calculated band mass of 0.14 free-electron masses binds it by roughly 0.021 eV. No negative state was found to be stable in the gap.", "Counting from the valence-band top, the study from r²SCAN's energies, in the same gap, has (+1/0) shallow, about 0.021 eV from the conduction-band bottom by a hydrogen-like model.", "At a charge of +1, it has 4 Se at 2.78 to 3.05 Å, where Zn had 4 Se at 2.45 Å, and lies 1.0 Å off the site.", "The defect's own relaxation in HSE06 gained 0.01 eV at +1, 0.11 eV at 0 and 0.03 eV at −1.", "Where La has a partly filled d or f shell, its levels are less sure, since its starting structures and spins come from semilocal functionals, and a hybrid too can misplace such a shell. At a charge of −1 the extra electrons spread widely from each of the search's usual starting structures that settled in PBEsol, whose conduction band lies too low. So four distorted starting structures were relaxed again at a k-point where that band lies 0.85 eV higher. The lowest structure that kept those electrons localised was relaxed in r²SCAN at the usual k-point, and kept them there too.", "A shallow level's depth isn't the hybrid's own, since the model takes the mass and permittivity that the study in r²SCAN used. HSE06 often makes so wide a gap too narrow, by a few tenths of an eV or, in the widest, by over 2 eV, so levels may lie further from one edge or both than is given, and one just inside the true gap may be missed."], "on DD-RSH-CAM": ["Our DFT code then relaxed the perfect cell and three of the defect's structures in DD-RSH-CAM, on the same lattice. The perfect cell's atoms hardly moved. The valence-band top is the perfect cell's highest level, moved by DD-RSH-CAM's step from its k-point to the true top, and the gap of 3.1 eV is DD-RSH-CAM's by our DFT code. DD-RSH-CAM's share of exact exchange falls from 100% at short range to 16% at long range, which is the inverse of the crystal's electronic permittivity, and is half way between at 0.4 Å.", "At each structure's end our DFT code searched for a lower electronic state, with the net spin free. The atoms were held in that search, so it can miss a state that is lower only once they have moved. For the states that count it found none more than 0.03 eV lower.", "With r²SCAN, VASP also relaxed the states that are stable or nearly so in a larger supercell, of 128 atoms whose images lie 16.0 Å apart, and corrected them likewise. That changed their energies by −0.01 eV at +1. DD-RSH-CAM wasn't run in that cell, and its energies at those charges are given the same changes. Any other charge takes the change of the nearest one that was repeated.", "As the Fermi level rises through the gap, the defect's charge goes from +1 to 0. (+1/0) is shallow: no deeper state of its electron was found, and a hydrogen-like model with a calculated band mass of 0.14 free-electron masses binds it by roughly 0.021 eV. No negative state was found to be stable in the gap (though the crossing (+1/−1) lies only 0.33 eV inside the conduction band).", "Counting from the valence-band top, the study from r²SCAN's energies, in HSE06's gap of 2.4 eV, has (+1/0) shallow, about 0.021 eV from the conduction-band bottom by a hydrogen-like model.", "At a charge of +1, it has 4 Se at 2.77 to 3.08 Å, where Zn had 4 Se at 2.45 Å, and lies 1.1 Å off the site.", "At a charge of −1 it can rearrange, but the best such structure that was found misses being stable by 0.68 eV where it comes nearest: it has 4 Se at 2.80 to 2.93 Å and 2 Zn at 3.05 to 3.31 Å, where Zn had 4 Se at 2.45 Å, and lies 0.6 Å off the site, and one Zn atom has moved 1.2 Å towards the defect's site.", "The defect's own relaxation in DD-RSH-CAM gained 0.04 eV at +1, 0.17 eV at 0 and 0.05 eV at −1.", "Where La has a partly filled d or f shell, its levels are less sure, since its starting structures and spins come from semilocal functionals, and a hybrid too can misplace such a shell. At a charge of −1 the extra electrons spread widely from each of the search's usual starting structures that settled in PBEsol, whose conduction band lies too low. So four distorted starting structures were relaxed again at a k-point where that band lies 0.85 eV higher. The lowest structure that kept those electrons localised was relaxed in r²SCAN at the usual k-point, and kept them there too.", "A shallow level's depth isn't the hybrid's own, since the model takes the mass and permittivity that the study in r²SCAN used."]}, "run_times": ["HSE06 single point, with a search for lower states, in our DFT code (54 atoms): 165 s on 8 vCPUs (AMD EPYC).", "HSE06 relaxation, with a search for lower states, in our DFT code, 4 runs (54 atoms): 67 to 958 s each on 8 vCPUs (AMD EPYC).", "HSE06 band edges of the host in our DFT code (2 atoms): 4 s on 16 vCPUs (AMD EPYC).", "DD-RSH-CAM single point, with a search for lower states, in our DFT code (54 atoms): 207 s on 8 vCPUs (AMD EPYC).", "DD-RSH-CAM relaxation, with a search for lower states, in our DFT code, 4 runs (54 atoms): 143 to 1,193 s each on 8 vCPUs (AMD EPYC).", "DD-RSH-CAM band edges of the host in our DFT code (2 atoms): 8 s on 16 vCPUs (AMD EPYC).", "HSE06 single point of a reference in our DFT code, 2 runs (2 to 4 atoms): 15 to 62 s each on 8 vCPUs (AMD EPYC).", "r²SCAN single point, with a search for lower states, in our DFT code, 2 runs (54 atoms): 35 to 43 s each on 8 vCPUs (AMD EPYC).", "r²SCAN single point of a reference in our DFT code, 2 runs (2 to 4 atoms): 4 to 6 s each on 8 vCPUs (AMD EPYC)."]}